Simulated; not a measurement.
{"formula": "PbFe2Cl8", "space_group": "C2/m", "property": "altermagnetism and spin splitting", "method": {"name": "r²SCAN+U+rVV10 (U = 2.5 eV on Fe)", "program": "dft", "known_error": "Its classing of a given order agreed with a second analysis for all 137 antiferromagnets in our tests, so it is as sure as the calculated order and structure."}, "notes": ["These values belong to the calculated collinear order, which may well not be the real one, and another order would have others.", "The values leave out spin–orbit coupling.", "The remaining notes are on the crystal's structure and ground state.", "In our tests on five chlorides and bromides, the gap in r²SCAN with a U was up to 1.5 eV too narrow.", "r²SCAN+U+rVV10 can choose the wrong magnetic order, or give one to a crystal that really has none."], "caution": "The crystal's structure or ground state is in some doubt; see the notes after the results.", "structure": {"cell": {"a": 12.684, "b": 7.167, "c": 6.976, "beta": 104.16}, "sites": [["Pb", "2a", 0, 0, 0], ["Fe", "4i", 0.2036, 0, 0.6797], ["Cl", "4i", 0.1747, 0, 0.351], ["Cl", "4i", 0.3791, 0, 0.7896], ["Cl", "8j", 0.1189, 0.2382, 0.7821]], "relaxed_in": "r²SCAN+U+rVV10 (U = 2.5 eV on Fe)", "starting_structure": "a calculated one from the Alexandria database"}, "values": {"is_altermagnet": false, "largest_spin_moment_within_a_sphere_μB": 3.87}, "ground_state": {"method": "r²SCAN+U+rVV10", "program": "dft", "energy_above_hull_meV_per_atom": 64, "magnetic_order": "antiferromagnetic"}, "notes_on_the_results": {"notes": ["In the calculated order, spins are parallel out to 4.69 Å, and opposed in all of the Fe–Fe pairs at 5.16 Å and in none at 5.62 Å. The real crystal's pattern can be another.", "It isn't an altermagnet, since a translation takes one spin's atoms to the other's, which makes the two spins' bands the same at every k-point. None of the orders that were searched is one.", "The remaining notes are on the crystal's structure and ground state.", "The crystal's relaxation moved far from the starting structure.", "Another structure of this formula, one built by analogy with a form of SrFe₂Cl₈, in space group C2/c, lies 10 meV per atom below the crystal."]}}